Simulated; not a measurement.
{"series": "Ions by the loss of py from MH2(py), in the gas", "what_changes": "the central atom, M", "about": "These values are gathered from the members' own records, and the series may have further members that aren't given here. A pair of members is compared in the methods that have both. The methods disagree on it if two put it in opposite orders, each by more than any stated margin, and it's otherwise too close to tell if one is within that margin. Signs are counted likewise. A percentage is null where the mean size is within the margin. Agreement between methods doesn't show that they're right.", "quantities": [{"quantity": "the threshold at 0 K of dissociative ionisation, in eV", "methods_and_checks": ["A threshold is the least energy that an electron has to bring for the parts at rest, with no barrier or resonance calculated, and a negative one means that the step gives out energy. Single points in PySCF, in a triple-zeta basis with diffuse functions (quadruple zeta for CCSD(T)), on ωB97X-D3(BJ) structures, with a shared spin–orbit shift and, unless the value is vertical, zero-point energy. A member may never have been made. Each ion has the lowest form that any start reached. Other isomers weren't searched for, and may lie lower. The check that follows covers only the members that are marked as within it. On 16 measured thresholds of dissociative ionisation (of halomethanes, three hydrides and three carbonyls), ωB97M-V is off by a mean of 0.25 eV (2.1%), which passes the limit of 3% that was set beforehand, as do its trends."], "members": [{"member": "e⁻ + SiH2(py) → SiH2⁺ + pyridine + 2 e⁻", "ωB97M-V": 10.28, "PBE0-D3(BJ)": 10.38, "r²SCAN-D4": 10.41, "B2GP-PLYP-D3(BJ)": 10.22, "CCSD(T)": 10.39}, {"member": "e⁻ + GeH2(py) → GeH2⁺ (as loosely held pieces) + pyridine + 2 e⁻", "note": "GeH2⁺ has 2 stretched or broken Ge–H bonds (2.19 Å) and 1 new H–H contact at a bonding distance (0.77 Å). Without the long bonds, its pieces are Ge (Hirshfeld charge +0.82) and H2 (Hirshfeld charge +0.18). So this value isn't comparable with an intact ion's.", "ωB97M-V": 9.75, "PBE0-D3(BJ)": 9.92, "r²SCAN-D4": 10.08, "B2GP-PLYP-D3(BJ)": 9.86, "CCSD(T)": 9.95}, {"member": "e⁻ + SnH2(py) → SnH2⁺ (as loosely held pieces) + pyridine + 2 e⁻", "note": "SnH2⁺ has 2 stretched or broken Sn–H bonds (2.47 Å) and 1 new H–H contact at a bonding distance (0.76 Å). Without the long bonds, its pieces are Sn (Hirshfeld charge +0.86) and H2 (Hirshfeld charge +0.14). So this value isn't comparable with an intact ion's.", "ωB97M-V": 8.62, "PBE0-D3(BJ)": 8.7, "r²SCAN-D4": 8.82, "B2GP-PLYP-D3(BJ)": 8.61, "CCSD(T)": 8.7}], "agreement": {"margin": 0.05, "all methods": {"on_each_member's_sign": {"agree": 3, "disagree": 0}, "on_each_pair's_order": {"agree": 3, "disagree": 0}}, "PBE0-D3(BJ) against ωB97M-V": {"on_each_member's_sign": {"agree": 3, "disagree": 0}, "on_each_pair's_order": {"agree": 3, "disagree": 0}, "mean_difference": 0.117, "mean_absolute_difference_as_percent_of_the_mean_size": 1.2, "mean_absolute_difference_in_changes_between_members_as_percent_of_their_mean_size": 5.4}, "r²SCAN-D4 against ωB97M-V": {"on_each_member's_sign": {"agree": 3, "disagree": 0}, "on_each_pair's_order": {"agree": 3, "disagree": 0}, "mean_difference": 0.22, "mean_absolute_difference_as_percent_of_the_mean_size": 2.3, "mean_absolute_difference_in_changes_between_members_as_percent_of_their_mean_size": 12.0}, "B2GP-PLYP-D3(BJ) against ωB97M-V": {"on_each_member's_sign": {"agree": 3, "disagree": 0}, "on_each_pair's_order": {"agree": 3, "disagree": 0}, "mean_difference": 0.0133, "mean_absolute_difference_as_percent_of_the_mean_size": 0.6, "mean_absolute_difference_in_changes_between_members_as_percent_of_their_mean_size": 10.2}, "CCSD(T) against ωB97M-V": {"on_each_member's_sign": {"agree": 3, "disagree": 0}, "on_each_pair's_order": {"agree": 3, "disagree": 0}, "mean_difference": 0.13, "mean_absolute_difference_as_percent_of_the_mean_size": 1.4, "mean_absolute_difference_in_changes_between_members_as_percent_of_their_mean_size": 7.2}}}, {"quantity": "the threshold at 0 K of dissociative attachment, with the electron on what remains, in eV", "methods_and_checks": ["A threshold is the least energy that an electron has to bring for the parts at rest, with no barrier or resonance calculated, and a negative one means that the step gives out energy. Single points in PySCF, in a triple-zeta basis with diffuse functions (quadruple zeta for CCSD(T)), on ωB97X-D3(BJ) structures, with a shared spin–orbit shift and, unless the value is vertical, zero-point energy. A member may never have been made. Each ion has the lowest form that any start reached. Other isomers weren't searched for, and may lie lower. Thresholds of attachment aren't checked against measurements."], "members": [{"member": "e⁻ + SiH2(py) → SiH2⁻ + pyridine", "ωB97M-V": 0.26, "PBE0-D3(BJ)": 0.21, "r²SCAN-D4": 0.16, "B2GP-PLYP-D3(BJ)": 0.3, "CCSD(T)": 0.21}, {"member": "e⁻ + GeH2(py) → GeH2⁻ + pyridine", "ωB97M-V": 0.0, "PBE0-D3(BJ)": -0.04, "r²SCAN-D4": -0.11, "B2GP-PLYP-D3(BJ)": 0.09, "CCSD(T)": 0.0}, {"member": "e⁻ + SnH2(py) → SnH2⁻ + pyridine", "ωB97M-V": -0.23, "PBE0-D3(BJ)": -0.28, "r²SCAN-D4": -0.34, "B2GP-PLYP-D3(BJ)": -0.13, "CCSD(T)": -0.22}], "agreement": {"margin": 0.05, "all methods": {"on_each_member's_sign": {"agree": 2, "disagree": 1}, "on_each_pair's_order": {"agree": 3, "disagree": 0}}, "PBE0-D3(BJ) against ωB97M-V": {"on_each_member's_sign": {"agree": 2, "disagree": 0, "too_close_to_tell": 1}, "on_each_pair's_order": {"agree": 3, "disagree": 0}, "mean_difference": -0.0467, "mean_absolute_difference_as_percent_of_the_mean_size": 28.6, "mean_absolute_difference_in_changes_between_members_as_percent_of_their_mean_size": 2.0}, "r²SCAN-D4 against ωB97M-V": {"on_each_member's_sign": {"agree": 2, "disagree": 0, "too_close_to_tell": 1}, "on_each_pair's_order": {"agree": 3, "disagree": 0}, "mean_difference": -0.107, "mean_absolute_difference_as_percent_of_the_mean_size": 65.3, "mean_absolute_difference_in_changes_between_members_as_percent_of_their_mean_size": 2.0}, "B2GP-PLYP-D3(BJ) against ωB97M-V": {"on_each_member's_sign": {"agree": 2, "disagree": 0, "too_close_to_tell": 1}, "on_each_pair's_order": {"agree": 3, "disagree": 0}, "mean_difference": 0.0767, "mean_absolute_difference_as_percent_of_the_mean_size": 46.9, "mean_absolute_difference_in_changes_between_members_as_percent_of_their_mean_size": 12.2}, "CCSD(T) against ωB97M-V": {"on_each_member's_sign": {"agree": 2, "disagree": 0, "too_close_to_tell": 1}, "on_each_pair's_order": {"agree": 3, "disagree": 0}, "mean_difference": -0.0133, "mean_absolute_difference_as_percent_of_the_mean_size": 12.2, "mean_absolute_difference_in_changes_between_members_as_percent_of_their_mean_size": 12.2}}}]}